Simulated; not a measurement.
{"material": "OsO₂ on ZnO(10-10)", "family": "contacts to zinc oxide and gallium oxide", "design": {"semiconductor": "ZnO", "face": "(10-10)", "contact": "OsO2"}, "name": "OsO₂ on ZnO(10-10)", "semiconductor": "ZnO", "semiconductor_face": "(10-10)", "contact": "OsO2", "contact_structure": "relaxed from COD 9007542", "contact_space_group": "P4_2/mnm", "spin": "none, so any magnetic order is left out", "terminating_element": null, "segregated_element": null, "method": "Periodic cells of alternating semiconductor and contact, each with two interfaces and its own orientation of the contact, which takes the strain. The learned potential PET-MAD chose each cell's endings and arrangement. Our DFT code then relaxed all but the semiconductor's middle in r²SCAN (PAW, 480 eV). A barrier joins r²SCAN's Fermi level to the bulk's HSE06 band edges through the electrostatic potential in that middle, with spin–orbit coupling in the valence edge. It and the interface energy are means of the cell's two interfaces. The interface energy is against the bulk semiconductor and the strained contact, whose strain energy is the learned potential's, at the chemical potentials given, which are in the middle of any range that is left free, and against the pure element for any added atoms. That with no reservoir has each cell at the potentials that favour it least, of those that the two crystals allow. A relaxation has settled once its forces are under 0.12 eV/Å and the next step promises under 0.03 eV, or once they are under 0.35 eV/Å and two steps have gained under 0.03 eV.", "check_against_measurements": {"summary": "This method failed its comparison with measurements on such contacts. Against published electron barriers of 28 contacts on ZnO and β-Ga₂O₃, it was 0.57 eV off (root mean square), and 0.28 eV too low on average. The difference between two contacts was 0.75 eV off, which is worse than the 0.25 eV of predicting none, as it makes barriers vary with the metal far more than measured ones do. Compounds and interface energies are unchecked. That comparison came before the search was made to favour stoichiometric faces, and a rerun of most of its cases was still worse than predicting none. The calculated gaps of ZnO and β-Ga₂O₃ are only 2.50 and 4.19 eV, against a measured 3.35 (as quoted in Allen's thesis, University of Canterbury, 2008) and 4.88 (as quoted by Mock et al., Physical Review B 96, 245205, 2017), so hole barriers are probably too low. So these values are this method's, and aren't known to be a real contact's.", "properties": {}}, "notes": ["with one cell, the barrier is that of the arrangement found, and another search could give a different one", "every interface is clean and at 0 K; the search lets the outer 3 to 4 Å of each crystal mix, which for a reactive metal can take up most or all of the contact, as that may be only 11 Å thick", "the search is short and can miss the lowest arrangement, and the barriers have no image lowering or band bending", "the k-mesh is shifted to leave out the zone's centre, so states at a band's very edge aren't sampled; a negative barrier means that the Fermi level lies in the band, and its size is rough", "VASP supplied the band edges' small steps from the k-mesh to the true extrema, and the spin–orbit shift"], "electron_barrier_eV": 0.93, "hole_barrier_eV": 1.57, "hse06_band_gap_eV": 2.5, "interface_energy_J_per_m2": 0.66, "interface_energy_with_no_reservoir_J_per_m2": 1.03, "values_are": "means over the cells", "cells_without_a_result": 0, "barrier_standard_error_eV": 0.27, "barrier_standard_error_is": "from the 0.27 eV by which such a contact's cells usually scatter", "chemical_potentials_against_the_elements_eV": {"Zn": -2.49, "O": -0.79, "Os": -1.57}, "cells": [{"contact_face": "(210)", "contact_strains_percent": [4.6, 1.4], "area_angstrom2": 67.7, "formula": "O120Os26Zn64", "electron_barrier_eV": 0.93, "hole_barrier_eV": 1.57, "interface_energy_J_per_m2": 0.66, "rough_electron_barriers_at_the_semiconductors_upper_and_lower_faces_from_the_field_in_its_middle_eV": [1.08, 0.78], "k_mesh": [4, 4, 1], "largest_force_eV_per_angstrom": 0.108, "relaxation_settled": true, "thickest_mixed_layer_angstrom": 0.0, "contact_atoms": 82, "contact_atoms_over_3.6_angstrom_from_the_semiconductors": 58, "structure_from_the_learned_potential": {"lattice_angstrom": [[6.478, 0.0, 0.0], [0.0, 10.451, 0.0], [-0.404, -2.842, 35.899]], "species": ["O", "O", "O", "O", "Os", "Os", "O", "O", "O", "O", "Os", "Os", "O", "O", "O", "O", "Os", "Os", "O", "O", "O", "O", "Zn", "Zn", "O", "O", "Zn", "Zn", "O", "O", "O", "O", "Zn", "Zn", "O", "O", "Zn", "Zn", "Zn", "Zn", "O", "O", "Zn", "Zn", "O", "O", "O", "O", "Zn", "Zn", "O", "O", "Zn", "Zn", "Zn", "O", "Zn", "O", "Zn", "O", "Zn", "O", "Zn", "O", "Zn", "O", "Zn", "O", "Zn", "O", "Zn", "O", "Zn", "O", "Zn", "O", "Zn", "O", "Zn", "O", "Zn", "O", "Zn", "O", "Zn", "O", "Zn", "O", "Zn", "O", "Zn", "O", "Zn", "O", "Zn", "O", "Zn", "O", "Zn", "O", "Zn", "O", "Zn", "O", "Zn", "O", "Zn", "O", "Zn", "O", "Zn", "O", "Zn", "O", "Zn", "O", "Zn", "O", "Zn", "Zn", "Zn", "Zn", "O", "O", "O", "O", "O", "O", "Zn", "Zn", "Zn", "Zn", "O", "O", "Zn", "Zn", "O", "O", "O", "O", "Zn", "Zn", "O", "O", "Zn", "Zn", "Zn", "Zn", "O", "O", "O", "O", "O", "O", "Os", "Os", "O", "O", "O", "O", "Os", "Os", "O", "O", "O", "O", "Os", "Os", "O", "O", "O", "O", "Os", "Os", "O", "O", "O", "O", "Os", "Os", "O", "O", "O", "O", "Os", "Os", "O", "O", "O", "O", "Os", "Os", "O", "O", "O", "O", "Os", "Os", "O", "O", "O", "O", "Os", "Os", "O", "O", "O", "O", "Os", "Os"], "cartesian_positions_angstrom": [[3.644, 1.391, -14.505], [0.405, 1.391, -14.505], [5.255, 6.055, -14.295], [2.016, 6.055, -14.295], [1.998, 2.502, -13.952], [5.237, 2.502, -13.952], [5.27, 9.475, -13.943], [2.031, 9.475, -13.943], [3.638, 3.698, -13.632], [0.399, 3.698, -13.632], [3.637, 5.671, -13.149], [0.399, 5.671, -13.149], [3.637, 7.555, -12.591], [0.398, 7.555, -12.59], [5.31, 1.769, -12.356], [2.071, 1.769, -12.356], [5.258, 8.724, -12.138], [2.019, 8.724, -12.138], [5.248, 5.355, -12.064], [2.01, 5.355, -12.064], [0.43, 9.804, -11.805], [3.668, 9.804, -11.806], [4.558, 0.996, -10.623], [1.319, 0.996, -10.623], [5.152, 8.051, -10.37], [1.913, 8.051, -10.37], [4.985, 5.005, -10.16], [1.746, 5.005, -10.16], [4.66, 3.098, -10.029], [1.421, 3.098, -10.029], [2.964, 0.73, -9.475], [6.203, 0.73, -9.475], [3.521, 7.694, -9.354], [0.282, 7.694, -9.354], [3.374, 5.722, -9.284], [0.135, 5.722, -9.284], [3.04, 2.702, -9.085], [6.279, 2.702, -9.085], [3.174, 10.45, -7.674], [6.412, 10.45, -7.674], [0.077, 8.461, -7.57], [3.316, 8.461, -7.57], [3.284, 5.24, -7.376], [0.045, 5.24, -7.376], [3.188, 3.275, -7.245], [6.427, 3.275, -7.245], [4.795, 0.572, -6.622], [1.556, 0.572, -6.622], [4.931, 7.898, -6.563], [1.692, 7.898, -6.563], [4.903, 5.919, -6.506], [1.664, 5.919, -6.506], [4.805, 2.539, -6.439], [1.567, 2.539, -6.439], [4.854, 0.012, -4.71], [4.865, 8.482, -4.688], [4.86, 5.238, -4.658], [4.854, 3.261, -4.615], [1.616, 0.012, -4.71], [1.626, 8.482, -4.688], [1.621, 5.238, -4.658], [1.616, 3.261, -4.615], [3.239, 7.846, -3.74], [3.239, 5.866, -3.74], [3.239, 2.62, -3.74], [3.239, 0.64, -3.74], [6.478, 7.846, -3.74], [6.478, 5.866, -3.74], [6.478, 2.62, -3.74], [6.478, 0.64, -3.74], [6.478, 0.008, -1.87], [6.478, 8.479, -1.87], [6.478, 5.233, -1.87], [6.478, 3.253, -1.87], [3.239, 0.008, -1.87], [3.239, 8.479, -1.87], [3.239, 5.233, -1.87], [3.239, 3.253, -1.87], [4.858, 7.846, -0.935], [4.858, 5.866, -0.935], [4.858, 2.62, -0.935], [4.858, 0.64, -0.935], [1.619, 7.846, -0.935], [1.619, 5.866, -0.935], [1.619, 2.62, -0.935], [1.619, 0.64, -0.935], [1.619, 0.008, 0.935], [1.619, 8.479, 0.935], [1.619, 5.233, 0.935], [1.619, 3.253, 0.935], [4.858, 0.008, 0.935], [4.858, 8.479, 0.935], [4.858, 5.233, 0.935], [4.858, 3.253, 0.935], [6.478, 7.846, 1.87], [6.478, 5.866, 1.87], [6.478, 2.62, 1.87], [6.478, 0.64, 1.87], [3.239, 7.846, 1.87], [3.239, 5.866, 1.87], [3.239, 2.62, 1.87], [3.239, 0.64, 1.87], [3.239, 0.008, 3.74], [3.239, 8.479, 3.74], [3.239, 5.233, 3.74], [3.239, 3.253, 3.74], [6.478, 0.008, 3.74], [6.478, 8.479, 3.74], [6.478, 5.233, 3.74], [6.478, 3.253, 3.74], [1.62, 7.859, 4.702], [1.619, 5.883, 4.621], [1.62, 2.614, 4.653], [1.619, 0.633, 4.686], [4.858, 7.859, 4.702], [4.858, 5.883, 4.621], [4.858, 2.614, 4.653], [4.858, 0.633, 4.686], [4.858, 5.246, 6.49], [1.62, 5.246, 6.49], [1.619, 10.46, 6.56], [4.857, 10.46, 6.56], [4.859, 8.494, 6.582], [1.62, 8.493, 6.582], [1.621, 3.25, 6.51], [4.86, 3.25, 6.51], [6.478, 5.901, 7.335], [3.239, 5.901, 7.335], [3.24, 7.856, 7.539], [0.001, 7.856, 7.539], [0.002, 2.62, 7.42], [3.241, 2.62, 7.42], [-0.0, 0.638, 7.516], [3.238, 0.638, 7.516], [-0.001, 5.292, 9.241], [3.238, 5.292, 9.241], [3.239, 8.517, 9.438], [-0.0, 8.517, 9.437], [3.241, 3.282, 9.26], [0.002, 3.282, 9.26], [3.239, 10.478, 9.384], [0.0, 10.478, 9.384], [4.857, 5.873, 9.974], [1.619, 5.873, 9.974], [1.62, 7.723, 10.319], [4.859, 7.723, 10.319], [4.86, 2.882, 10.202], [1.622, 2.882, 10.202], [1.62, 0.845, 10.292], [4.858, 0.845, 10.292], [3.239, 9.758, 11.923], [6.478, 9.758, 11.923], [4.857, 3.614, 12.03], [1.618, 3.614, 12.03], [1.62, 10.756, 12.222], [4.858, 10.756, 12.222], [1.628, 7.327, 12.374], [4.867, 7.327, 12.374], [6.477, 1.528, 12.615], [3.238, 1.528, 12.615], [3.238, 3.404, 13.152], [6.477, 3.404, 13.152], [6.477, 5.375, 13.625], [3.239, 5.375, 13.625], [4.858, 10.049, 14.037], [1.62, 10.049, 14.038], [4.852, 6.577, 13.951], [1.613, 6.576, 13.951], [1.618, 3.041, 14.314], [4.857, 3.041, 14.314], [3.239, 7.679, 14.538], [6.478, 7.679, 14.538], [3.24, 9.618, 15.134], [6.479, 9.618, 15.134], [3.239, 1.07, 15.68], [6.478, 1.07, 15.68], [1.621, 5.76, 15.767], [4.86, 5.76, 15.767], [1.619, 2.22, 16.087], [4.858, 2.22, 16.087], [1.62, 9.18, 16.23], [4.859, 9.18, 16.23], [3.239, 3.383, 16.466], [6.477, 3.383, 16.466], [3.24, 5.308, 16.942], [6.478, 5.308, 16.942], [3.241, 7.196, 17.533], [6.48, 7.196, 17.532], [1.619, 1.365, 17.861], [4.857, 1.365, 17.861], [1.622, 8.338, 17.983], [4.861, 8.338, 17.983], [1.62, 4.879, 18.055], [4.859, 4.879, 18.055], [3.241, 9.483, 18.423], [6.479, 9.483, 18.424], [3.238, 0.935, 18.974], [6.477, 0.935, 18.974], [3.237, 2.862, 19.45], [6.476, 2.862, 19.45], [1.625, 7.492, 19.735], [4.864, 7.492, 19.735], [1.617, 4.026, 19.832], [4.856, 4.026, 19.832], [1.622, 0.485, 20.138], [4.861, 0.485, 20.138], [3.239, 5.17, 20.257], [6.478, 5.17, 20.256], [3.246, 7.059, 20.833], [6.485, 7.059, 20.833]]}, "structure_relaxed_in_r2scan": {"lattice_angstrom": [[6.478, 0.0, 0.0], [0.0, 10.451, 0.0], [-0.411, -2.89, 35.866]], "species": ["O", "O", "O", "O", "Os", "Os", "O", "O", "O", "O", "Os", "Os", "O", "O", "O", "O", "Os", "Os", "O", "O", "O", "O", "Zn", "Zn", "O", "O", "Zn", "Zn", "O", "O", "O", "O", "Zn", "Zn", "O", "O", "Zn", "Zn", "Zn", "Zn", "O", "O", "Zn", "Zn", "O", "O", "O", "O", "Zn", "Zn", "O", "O", "Zn", "Zn", "Zn", "O", "Zn", "O", "Zn", "O", "Zn", "O", "Zn", "O", "Zn", "O", "Zn", "O", "Zn", "O", "Zn", "O", "Zn", "O", "Zn", "O", "Zn", "O", "Zn", "O", "Zn", "O", "Zn", "O", "Zn", "O", "Zn", "O", "Zn", "O", "Zn", "O", "Zn", "O", "Zn", "O", "Zn", "O", "Zn", "O", "Zn", "O", "Zn", "O", "Zn", "O", "Zn", "O", "Zn", "O", "Zn", "O", "Zn", "O", "Zn", "O", "Zn", "O", "Zn", "Zn", "Zn", "Zn", "O", "O", "O", "O", "O", "O", "Zn", "Zn", "Zn", "Zn", "O", "O", "Zn", "Zn", "O", "O", "O", "O", "Zn", "Zn", "O", "O", "Zn", "Zn", "Zn", "Zn", "O", "O", "O", "O", "O", "O", "Os", "Os", "O", "O", "O", "O", "Os", "Os", "O", "O", "O", "O", "Os", "Os", "O", "O", "O", "O", "Os", "Os", "O", "O", "O", "O", "Os", "Os", "O", "O", "O", "O", "Os", "Os", "O", "O", "O", "O", "Os", "Os", "O", "O", "O", "O", "Os", "Os", "O", "O", "O", "O", "Os", "Os", "O", "O", "O", "O", "Os", "Os"], "cartesian_positions_angstrom": [[3.641, 1.42, -14.502], [0.402, 1.42, -14.502], [5.257, 6.079, -14.298], [2.018, 6.079, -14.298], [2.008, 2.536, -13.958], [5.247, 2.536, -13.958], [5.276, 9.488, -13.928], [2.037, 9.488, -13.928], [3.635, 3.734, -13.637], [0.396, 3.734, -13.637], [3.637, 5.684, -13.168], [0.398, 5.684, -13.168], [3.647, 7.57, -12.611], [0.408, 7.57, -12.611], [5.268, 1.809, -12.365], [2.029, 1.809, -12.365], [5.272, 8.717, -12.143], [2.033, 8.717, -12.143], [5.251, 5.375, -12.077], [2.012, 5.375, -12.077], [0.44, 9.825, -11.826], [3.679, 9.825, -11.826], [4.56, 0.938, -10.607], [1.321, 0.938, -10.607], [5.159, 8.088, -10.369], [1.921, 8.088, -10.37], [4.974, 4.97, -10.18], [1.736, 4.97, -10.18], [4.658, 3.07, -10.031], [1.419, 3.07, -10.031], [2.961, 0.701, -9.467], [6.2, 0.701, -9.467], [3.526, 7.669, -9.344], [0.287, 7.669, -9.344], [3.364, 5.711, -9.304], [0.125, 5.711, -9.304], [3.038, 2.681, -9.081], [6.277, 2.681, -9.081], [3.175, 10.443, -7.649], [6.414, 10.443, -7.649], [0.078, 8.456, -7.575], [3.317, 8.456, -7.575], [3.283, 5.231, -7.382], [0.044, 5.231, -7.382], [3.188, 3.269, -7.25], [6.427, 3.269, -7.25], [4.796, 0.571, -6.615], [1.557, 0.571, -6.615], [4.931, 7.89, -6.562], [1.692, 7.89, -6.562], [4.902, 5.914, -6.514], [1.663, 5.914, -6.514], [4.806, 2.538, -6.435], [1.567, 2.538, -6.435], [4.855, 0.01, -4.7], [4.866, 8.482, -4.693], [4.86, 5.238, -4.658], [4.854, 3.262, -4.619], [1.616, 0.01, -4.7], [1.627, 8.482, -4.692], [1.621, 5.238, -4.658], [1.616, 3.262, -4.619], [3.239, 7.846, -3.74], [3.239, 5.866, -3.74], [3.239, 2.62, -3.74], [3.239, 0.64, -3.74], [6.478, 7.846, -3.74], [6.478, 5.866, -3.74], [6.478, 2.62, -3.74], [6.478, 0.64, -3.74], [6.478, 0.008, -1.87], [6.478, 8.479, -1.87], [6.478, 5.233, -1.87], [6.478, 3.253, -1.87], [3.239, 0.008, -1.87], [3.239, 8.479, -1.87], [3.239, 5.233, -1.87], [3.239, 3.253, -1.87], [4.858, 7.846, -0.935], [4.858, 5.866, -0.935], [4.858, 2.62, -0.935], [4.858, 0.64, -0.935], [1.619, 7.846, -0.935], [1.619, 5.866, -0.935], [1.619, 2.62, -0.935], [1.619, 0.64, -0.935], [1.619, 0.008, 0.935], [1.619, 8.479, 0.935], [1.619, 5.233, 0.935], [1.619, 3.253, 0.935], [4.858, 0.008, 0.935], [4.858, 8.479, 0.935], [4.858, 5.233, 0.935], [4.858, 3.253, 0.935], [6.478, 7.846, 1.87], [6.478, 5.866, 1.87], [6.478, 2.62, 1.87], [6.478, 0.64, 1.87], [3.239, 7.846, 1.87], [3.239, 5.866, 1.87], [3.239, 2.62, 1.87], [3.239, 0.64, 1.87], [3.239, 0.008, 3.74], [3.239, 8.479, 3.74], [3.239, 5.233, 3.74], [3.239, 3.253, 3.74], [6.478, 0.008, 3.74], [6.478, 8.479, 3.74], [6.478, 5.233, 3.74], [6.478, 3.253, 3.74], [1.619, 7.858, 4.696], [1.619, 5.884, 4.629], [1.619, 2.618, 4.65], [1.619, 0.637, 4.686], [4.858, 7.858, 4.696], [4.858, 5.884, 4.629], [4.858, 2.618, 4.65], [4.858, 0.637, 4.686], [4.858, 5.256, 6.496], [1.619, 5.256, 6.496], [1.62, 10.467, 6.553], [4.858, 10.467, 6.553], [4.859, 8.5, 6.581], [1.62, 8.5, 6.581], [1.62, 3.262, 6.511], [4.858, 3.262, 6.511], [6.478, 5.91, 7.353], [3.239, 5.91, 7.353], [3.239, 7.866, 7.53], [0.0, 7.866, 7.53], [0.0, 2.632, 7.413], [3.239, 2.632, 7.413], [0.0, 0.65, 7.511], [3.239, 0.65, 7.511], [-0.0, 5.298, 9.256], [3.238, 5.298, 9.256], [3.24, 8.546, 9.442], [0.001, 8.546, 9.442], [3.239, 3.286, 9.265], [0.0, 3.286, 9.265], [3.239, 10.509, 9.373], [0.0, 10.509, 9.373], [4.858, 5.88, 10.015], [1.619, 5.88, 10.015], [1.62, 7.74, 10.295], [4.859, 7.74, 10.295], [4.859, 2.886, 10.204], [1.62, 2.886, 10.204], [1.62, 0.843, 10.308], [4.858, 0.843, 10.308], [3.239, 9.763, 11.968], [6.478, 9.763, 11.968], [4.858, 3.601, 12.049], [1.62, 3.601, 12.049], [1.62, 10.779, 12.244], [4.859, 10.779, 12.244], [1.617, 7.304, 12.389], [4.856, 7.304, 12.389], [6.478, 1.53, 12.642], [3.24, 1.53, 12.642], [3.239, 3.41, 13.177], [6.478, 3.41, 13.177], [6.477, 5.359, 13.632], [3.238, 5.359, 13.632], [4.858, 10.036, 14.044], [1.619, 10.036, 14.044], [4.857, 6.56, 13.965], [1.619, 6.56, 13.965], [1.62, 3.025, 14.323], [4.859, 3.025, 14.323], [3.238, 7.664, 14.54], [6.477, 7.664, 14.54], [3.239, 9.593, 15.125], [6.478, 9.593, 15.125], [3.239, 1.043, 15.66], [6.478, 1.043, 15.66], [1.622, 5.73, 15.766], [4.861, 5.73, 15.766], [1.62, 2.197, 16.084], [4.859, 2.197, 16.084], [1.62, 9.157, 16.233], [4.859, 9.157, 16.233], [3.239, 3.364, 16.471], [6.478, 3.364, 16.471], [3.241, 5.293, 16.936], [6.48, 5.293, 16.936], [3.241, 7.186, 17.519], [6.48, 7.186, 17.519], [1.621, 1.348, 17.844], [4.859, 1.348, 17.844], [1.621, 8.325, 17.979], [4.86, 8.325, 17.979], [1.62, 4.87, 18.048], [4.859, 4.87, 18.048], [3.241, 9.473, 18.416], [6.48, 9.473, 18.416], [3.239, 0.925, 18.959], [6.478, 0.925, 18.959], [3.237, 2.854, 19.419], [6.475, 2.854, 19.419], [1.624, 7.487, 19.715], [4.862, 7.487, 19.715], [1.617, 4.019, 19.807], [4.856, 4.019, 19.807], [1.623, 0.488, 20.121], [4.862, 0.488, 20.121], [3.239, 5.165, 20.251], [6.477, 5.165, 20.251], [3.242, 7.048, 20.82], [6.481, 7.048, 20.82]]}}], "notes_on_the_results": {"notes": ["the search could add or remove atoms at the chemical potentials given, as if from a reservoir, and the interface energy includes what that gained; had the two crystals been their only source, with pure elements left over, the same cells would give 1.03 J/m², or less if those elements reacted in turn"]}, "run_times": ["structure search with the learned potential PET-MAD, 2 runs (210 to 215 atoms): 1,014 to 1,084 s each on 16 vCPUs (AMD EPYC).", "r²SCAN relaxation in our DFT code (210 atoms): 146 s on 16 vCPUs (Intel Xeon).", "r²SCAN single point in our DFT code (210 atoms): 1,670 s on 16 vCPUs (Intel Xeon)."]}